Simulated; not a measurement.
{"formula": "Mg2GeO4", "space_group": "Fd-3m", "property": "point defect", "of": {"defect": "Mg on Ge's site"}, "method": {"name": "r²SCAN supercell at one k-point, searched from several starting structures in PBEsol, corrected for its size, and set against HSE06's band edges", "program": "VASP 6.6.1, with our DFT code for the band edges and the permittivity, and pydefect 0.10.1 for the correction", "known_error": "This sort of defect wasn't checked systematically, but donors' levels deeper than 0.1 eV were 0.4 eV from measured ones on average, and anion vacancies' 0.6 eV; formation energies were 0.5 eV off for Schottky and Frenkel pairs, nearly all in halides, and a like calculation of neutral oxygen vacancies was 0.8 eV off."}, "notes": ["Each charge's spin was chosen in PBEsol, at a k-point that splits degenerate levels, so a higher one may be the true one. Only the nearest neighbours are listed, so longer bonds may be left out.", "The remaining notes are on the crystal's structure and ground state.", "The measured crystal that matches it was made under high pressure, and may be only metastable at normal pressure.", "The gap in r²SCAN is typically 20 to 30% too narrow, by our tests."], "caution": "Some of these results are doubtful; see the notes after them.", "values": {"stable_charges": null, "transition_levels": null, "formation_energy_with_fermi_level_at_valence_band_top_eV": null, "formation_energy_with_fermi_level_in_mid_gap_eV": null}, "structure": {"origin_choice": 2, "cell": {"a": 8.248}, "sites": [["Mg", "16c", 0, 0, 0], ["Ge", "8b", 0.375, 0.375, 0.375], ["O", "32e", 0.2502, 0.2502, 0.2502]], "relaxed_in": "r²SCAN", "starting_structure": "a measured one from the Crystallography Open Database"}, "ground_state": {"method": "r²SCAN", "program": "our DFT code", "energy_above_hull_meV_per_atom": 0, "magnetic_order": "none"}, "notes_on_the_results": {"notes": ["Charges from +2 to −2 were calculated, in a supercell of 84 atoms whose images lie 10.1 Å apart. There, at one mean-value k-point, away from Γ, VASP relaxed 15 defect structures with PBEsol, and then, with r²SCAN, the best at each charge that the defect held. A relaxation stops, often at its first step in the second functional, once it is predicted to gain under 4 meV more in the first or 8 meV in the second, and that gain is counted. One that runs out of steps may have up to 50 meV left. The size correction (after Kumagai and Oba) uses a static permittivity of 8.0.", "The band edges are HSE06's, by our DFT code, 5.2 eV apart. Aligned by the mean electrostatic potential, HSE06's valence-band top lies 0.84 eV below r²SCAN's, and its conduction-band bottom 0.25 eV above r²SCAN's, whose gap is 4.13 eV with the supercell's settings. Unless it is said below, a deep level stays put while those edges move, so its depth changes by that edge's shift.", "The defect's levels aren't settled, since at a charge of +1 a run didn't finish or didn't settle.", "The study goes on without counting those runs of the defect, so none of the numbers below is settled. That leaves no calculated state at a charge of +1, though one there may be stable. It may lie far lower, so any formation energy below may be far too high, and any charge beyond those that were calculated is a guess. As the Fermi level rises through the gap, the defect's charge goes from +2 to −1, then −2. (+2/−1) isn't settled: at a charge of +1, a state that holds its electron may be missing. The charge of +2 may not be stable at all, since the state at a charge of 0 may lie lower. (−1/−2) lies 2.86 eV above the valence-band top and 2.36 eV below the conduction-band bottom: its hole traps itself on a single O (one with 4 Mg neighbours). That comes from the closed shell's own orbital, counted from the band edge, which avoids the self-interaction that spreads such a carrier. This level moves with that edge, so HSE06's shift is no part of its depth.", "At a charge of −2, it has 4 O at 1.95 Å, where Ge had 4 O at 1.78 Å. At a charge of +2, with four unpaired electrons and 65% of the atoms' spin on four O, it has 4 O at 1.94 Å, where Ge had 4 O at 1.78 Å. At a charge of −1 the defect has the trapped hole. 80% of its orbital is on one O. The O's 4 bonds to Mg, of 1.93 to 1.95 Å, lengthen by between 0.09 and 0.17 Å.", "Formation energy, not settled: 2.70 eV with the Fermi level in mid-gap (2.86 eV at the valence-band top and −2.28 eV at the conduction-band bottom), under the conditions of growth that favour the defect most, with chemical potentials, counted from the elements at 0 K, of −4.85 eV for Mg and −3.88 eV for Ge, in equilibrium with O₂ gas at 1000 K and 1 bar and solid MgO from the Materials Project. Under the conditions that favour it least, it costs 2.48 eV more. Where the energy is below zero, the defect would form until it had moved the Fermi level.", "At a charge of −1 the defect can capture an electron from the conduction-band bottom, which frees 2.36 eV. Its luminescence isn't settled, since its levels aren't, so these numbers are only for information. The atoms then move, by 1.6 amu^½ Å in mass-weighted distance, and give 1.30 eV to phonons, so the emission peaks at 1.06 eV. Of that relaxation, 0.42 eV is the correction for the cell's size, mostly for the ions' polarisation beyond it. The motion and its forces are only those within the cell. By the forces that set off that motion, the phonons' mean energy is 65 meV, and so the Huang–Rhys factor is 20. That makes the band 0.68 eV wide at half its height in the cold, and 0.74 eV at 300 K. The two states' parabolas cross 0.22 eV up, which is the classical barrier to capture without light. Any error in HSE06's gap passes into these energies.", "These further numbers aren't settled. A state at a charge of 0 isn't counted, since this method can't put a further, loosely held hole on the same footing as the trapped first one. If it is counted, then by r²SCAN's own states, at +2, 0, −1 and −2, without the trapped one, (+2/0) lies 0.79 eV above the valence-band top, and (0/−1) lies 1.53 eV above the valence-band top.", "The remaining notes are on the crystal's structure and ground state.", "Learned potentials relaxed some other structures of this formula and put them higher, and DFT didn't calculate them, so one may still be lower."]}, "run_times": {"this_property": ["Our DFT code, r²SCAN single point (14 atoms, 4×4×4 k-mesh): 2 s on 4 vCPUs (AMD EPYC).", "Our DFT code, HSE06 single point (14 atoms, 4×4×4 k-mesh): 8 s on 16 vCPUs (AMD EPYC).", "Our DFT code, r²SCAN single point with band energies (14 atoms, 5×5×5 k-mesh, bands at 4 k-points): 2 s on 4 vCPUs (AMD EPYC).", "Our DFT code, r²SCAN DFPT Γ-point phonons, permittivity and Born charges with their ground state (14 atoms, 4×4×4 k-mesh, 4×4×4 k-mesh for the field's response in a reduced basis): 1.7 min on 16 vCPUs (Intel Xeon).", "pydefect, finite-size charge corrections, 18 runs: 2 to 4 s each on 4 vCPUs, summing to 44 s.", "Its runs, timed or not, include those on the perfect crystal, and any on an element, but not those behind its hull of competing phases."]}}